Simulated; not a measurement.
{"formula": "Lu2CoAl3", "space_group": "P6_3/mmc", "property": "surface energy and work function", "of": {"face": "(0 0 0 1)", "termination": "half a plane of Co, with Lu at 0.49 Å beneath it as cut"}, "method": {"name": "r²SCAN on a slab", "program": "dft"}, "notes": ["The cut leaves half of one plane on each side, and a face that ends in a whole plane can have very different values.", "The slab is bare and stoichiometric. A learned potential (PET-OMat) chose its cut and starting positions, from which r²SCAN relaxed it.", "The remaining notes are on the crystal's structure and ground state.", "r²SCAN can give a metal moments that are too large, or that the real one lacks, and can choose the wrong order."], "caution": "Some of these results are doubtful; see the notes after them.", "values": {"surface_energy_J_per_m2": null, "work_function_eV": null}, "structure": {"cell": {"a": 5.376, "c": 8.494}, "sites": [["Lu", "4f", "1/3", "2/3", 0.0576], ["Co", "2a", 0, 0, 0], ["Al", "6h", 0.8361, 0.6722, 0.25]], "relaxed_in": "r²SCAN", "starting_structure": "a calculated one from the Materials Project", "slab": {"atoms": 48, "thickness_A": 17.0, "surface_cell": {"a": 5.36, "b": 9.33, "gamma": 90.0}}}, "ground_state": {"method": "r²SCAN", "program": "dft", "energy_above_hull_meV_per_atom": 0, "magnetic_order": "antiferromagnetic"}, "notes_on_the_results": {"notes": ["The slab, or the cell that it's set against, may not have kept the crystal's state of spins and orbitals. So its figures are unreliable, and none is given as a value.", "The cut breaks 24.0 Lu–Al (3.05 Å), 12.0 Co–Al (2.61 to 2.62 Å), 12.0 Lu–Co (3.14 to 3.15 Å) and 12.0 Lu–Lu (3.25 to 3.26 Å) bonds per nm², for the two new faces together.", "The remaining notes are on the crystal's structure and ground state.", "Learned potentials relaxed some other structures of this formula and put them higher, and DFT didn't calculate them, so one may still be lower.", "A non-collinear magnetic order, of which none was calculated, is likely to be lower.", "In its magnetic order, a distortion strains the crystal by up to 0.2%, which is averaged out in the structure that is given."], "on_the_method": {"known_error": "None applies, since it gives no value."}}, "run_times": {"this_property": ["The learned potential PET-OMat, first guess at the structure, which DFT may not use (24 atoms): 9 s on 4 vCPUs (AMD EPYC).", "The learned potential PET-OMat, screening and relaxations of candidate slabs, 3 runs (at most 96 atoms): from 78 s (1 face) to 2.9 min (8 faces) on 16 vCPUs, summing to 5.8 min.", "r²SCAN relaxation in a fixed cell, 7 runs (spin-polarised, cell with vacuum): from 2.8 min (48 atoms, 35 k-points, 5 steps) to 15 min (72 atoms, 16 k-points, 6 steps) on 16 vCPUs (AMD EPYC), summing to 66 min.", "r²SCAN relaxation in a fixed cell (96 atoms, 16 k-points, spin-polarised, cell with vacuum, 5 steps): 11 min on 32 vCPUs (AMD EPYC).", "r²SCAN single point, 11 runs (spin-polarised): from 54 s (24 atoms, 539 k-points) to 19 min (72 atoms, 36 k-points, cell with vacuum) on 16 vCPUs (AMD EPYC), summing to 85 min.", "r²SCAN single point (96 atoms, 36 k-points, spin-polarised, cell with vacuum): 13 min on 32 vCPUs (AMD EPYC).", "Together these used 55 vCPU-hours.", "These runs were for 8 cuts of its faces together."]}}